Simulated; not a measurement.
{"formula": "Li4ZnN3H3", "space_group": "Imm2", "property": "orbital make-up of the electronic states", "method": {"name": "r²SCAN, with Löwdin's projections of the states", "program": "our DFT code", "known_error": "In our tests on 61 crystals, our DFT code and VASP agreed within 0.05 eV on a centre and 1 point on a share nine times in ten, but another choice of orbitals often changes a share by 10 to 60% of itself, and typically moves a centre by 0.1 eV, or by 0.3 for an early metal's d and 0.7 for a metal's p."}, "notes": ["Our DFT code projects the states on free atoms' orbitals, made orthogonal by Löwdin's method, and our own script averages over energy, so counts and shares are approximate.", "A shell's centre is the mean energy of the middle 80% of its filled states, over all its element's atoms, and its marks are the means around their 10% and 90% points. Its count includes its share of the bonds, so a formally empty shell has one too.", "What a shell has below the lowest energy that is counted, as in the 2s bands of N, O and F, is left out, so its count can be short.", "In our tests against measurement (in arXiv:1505.05245 and arXiv:2007.11150), r²SCAN put the d states of Zn and Cd 1.6 to 3.2 eV too high.", "Energies are from the valence-band top, and states are counted down to −12 eV, or −17 for Zn 3d. A shell may have gaps between its marks, so its centre is a mean and needn't be a level. Weight in a distant band can pull a mark far out, and the centre too.", "The shares of the highest filled and the lowest empty state are means over any states that are degenerate with them. Those within 0.3 eV can differ, since a flatter band nearby can outweigh that state.", "The remaining notes are on the crystal's structure and ground state.", "The gap in r²SCAN is typically 20 to 30% too narrow, by our tests."], "caution": "Some of these results are doubtful; see the notes after them.", "structure": {"cell": {"a": 3.59, "b": 10.448, "c": 4.697}, "sites": [["Li", "4d", 0, 0.3183, 0], ["Li", "4d", 0, 0.333, 0.4986], ["Zn", "2a", 0, 0, 0.0342], ["N", "2b", 0, 0.5, 0.7332], ["N", "4d", 0, 0.165, 0.761], ["H", "2b", 0, 0.5, 0.9504], ["H", "4d", 0, 0.1052, 0.5879]], "relaxed_in": "r²SCAN", "starting_structure": "a calculated one, made by putting other elements into a structure from the Materials Project or the Crystallography Open Database and relaxing it with the learned potential PET-OMat"}, "values": {"filled_shells": {"Zn 3d": {"electrons_per_atom": 10.0, "centre_eV": -5.64, "lower_mark_eV": -6.3, "upper_mark_eV": -4.1}, "N 2p": {"electrons_per_atom": 4.8, "centre_eV": -2.68, "lower_mark_eV": -5.9, "upper_mark_eV": -0.8}, "H 1s": {"electrons_per_atom": 0.3, "centre_eV": -5.39, "lower_mark_eV": -6.9, "upper_mark_eV": -3.8}}, "shares_within_0.3_eV_of_the_valence_band_top_percent": {"N 2p": 91, "Zn 3d": 6, "the rest": 3}, "shares_within_0.3_eV_of_the_conduction_band_bottom_percent": {"N 2p": 8, "H 1s": 5, "the rest": 87}, "shares_of_the_highest_filled_state_percent": {"N 2p": 92, "Zn 3d": 6, "the rest": 2}, "shares_of_the_lowest_empty_state_percent": {"H 1s": 5, "N 2p": 4, "the rest": 91}}, "ground_state": {"method": "r²SCAN", "program": "our DFT code", "energy_above_hull_meV_per_atom": 1, "magnetic_order": "none"}, "notes_on_the_results": {"notes": ["The rest of the states lies in shells that aren't named, such as most elements' outer s, or in no orbital, as between the atoms. At the conduction-band bottom it is so large that the named shells are a poor description. Most metals' empty p shells aren't projected on, so their neighbours' counts and shares take in part of that weight."]}, "run_times": {"this_property": ["Our DFT code, r²SCAN single point with density of states (11 atoms, 8×8×8 k-mesh, 16×16×16 k-mesh for the density of states): 25 s on 16 vCPUs (Intel Xeon)."]}}